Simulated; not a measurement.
{"subject": "A step of wet etching: the Si–F bond of Si(OH)₃–F, attacked in water by H₃O⁺ (hydrolysis), with 3 further water molecules", "context": "The molecule can be a dissolved product of etching. The etchant is met in acid baths. Clusters and etchants are crossed systematically, so this needn't be a workable etch, and one step's rate isn't a film's etch rate.", "cluster_smiles": "O[Si:1](O)(O)[F:2]", "etchant_smiles": "[OH3+:3]", "numbered_atoms": "1 is the centre, 2 leaves it, and 3 or an atom like it attacks. Protons on N, O, S and halogens are free to move, so the names are of the starting forms.", "total_charge": 1, "method": {"search": "A learned potential (OrbMol-v2), with a correction for the solvent that we fitted to DFT, searched at random for the complexes, intermediates and saddles, with protons passing directly or by way of the other molecules. It kept only paths on which the named etchant breaks the named bond, though a water may bind the centre too, and which leave the cluster's other bonds whole. So an attack by another of the molecules, on another bond or on a capping group may be faster. Most of that search ran on a quicker network that we taught to copy the potential, which then refined the lowest. All structures are closed shells, so no path by way of radicals, or of the solid's own electrons and holes, was searched.", "structures_and_vibrations": "B3LYP-D4 in PySCF, in a C-PCM continuum of water with SMD's radii (but at least 2 Å for metals), then converged the lowest candidates, followed each saddle downhill to both its ends by relaxations in short steps, and gave the vibrations, by differences of its forces. Its basis is def2-SVP on H to F, and def2-TZVP on heavier atoms without the main groups' f functions, with diffuse functions on N, chalcogens and halogens. Every structure, vibration and energy here is from DFT or beyond. ", "energies": "Final energies are single points by PySCF, in the def2-TZVPD basis with density fitting, in SMD's continuum of water at 25 °C, with SMD18's radii for Br and I and at least 2 Å for each metal. Elements past Kr have def2's scalar-relativistic core potentials, and there is no other relativity, no spin–orbit coupling and no counterpoise correction. The second continuum is C-PCM, with 1.2 times the van der Waals radii (1.32 Å for H, and at least 2.4 Å for metals) and no surface tensions. The values in a vacuum are on the same structures. There most ions with two or more negative charges don't bind their last electrons, which only the basis holds in. CCSD(T) is a composite estimate of its basis limit in a vacuum, with ωB97M-V's solvation energy added: Hartree–Fock in quadruple zeta, MP2's correlation extrapolated from triple and quadruple zeta (both by PySCF), and Psi4's DLPNO-CCSD(T) less its local MP2 in triple zeta, with its normal cut-offs, but for a tight one on pairs and looser ones on triples. The bases are jun-cc-pV(n+d)Z for H, B to F and Al to Cl, cc-pwCVnZ for the d block, and aug-cc-pwCVnZ less its highest diffuse shell for the heavier p block, with core potentials from Cu on. The d block's outer cores and the heavier p block's d shells are correlated, and other cores are frozen. On 14 small reactions of ours, the local approximation was 0.014 eV (0.6% of their mean size) from canonical CCSD(T) on average, and at most 0.04 eV (3%), and bound every complex a little too weakly.", "charges_and_bond_orders": "Charges, Wiberg's bond orders (both in intrinsic atomic orbitals) and frontier levels are ωB97M-V's in SMD. Atoms are numbered by their lines in that point's own structure, and angles are in degrees.", "free_energies": "A free energy adds to each method's energy the zero-point and thermal terms of a rigid rotor and harmonic oscillator, with Grimme's free-rotor entropy for soft modes, at 1 mol/L. Each state is the lowest arrangement that was found for it, with no symmetry number or entropy of conformers, so values are for one bond. Changes of conformer and of hydrogen bonds, the moves of protons away from an intermediate's centre or within the reactants' and products' complexes, and a metal's uptake of water are all taken to be fast.", "barriers_and_rates": "The barrier is the largest rise in free energy along the path, from the separate reactants, their complex, or any intermediate that is reached before that rise's top. B3LYP-D4, with estimated thermal terms, judges which minima off the path are so reached. But where such a minimum seemed deep enough to raise the barrier, and its way in lay within about 30 kJ/mol of that top, ωB97M-V at 25 °C settles it for all methods. Every method's barrier is along the path that is lowest by ωB97M-V, which needn't be its own lowest. Rates are Eyring's, with no tunnelling or recrossing. The continuum is that of pure water at 25 °C at every temperature, which is a rough stand-in for a hot or concentrated bath, and its own entropy is counted in the energy. Bringing molecules together costs a gas's entropy here, so a barrier from the separate reactants probably grows too fast with temperature, by roughly 15 kJ/mol in 100 K, and these rates give no reliable activation energy."}, "known_errors": "These calculations missed their check against measurements, in every method. On 31 measured rates of molecules in water, ωB97M-V's barriers are 13 kJ/mol (17%) off on average, which is over a hundredfold in rate. It orders 49 of 53 clearly different pairs of molecules' rates rightly, but its differences are about as far off as the measured ones are large. Against 19 etch rates of Si, Ge and their compounds, each taken as one site's barrier, it's 27 kJ/mol (30%) off, and orders only 16 of 21 clear pairs rightly, so it doesn't predict selectivities. Its 22 activation energies are 30 kJ/mol (51%) too low on average. No molecule tested an oxidation, fluoride's attack on Si, or any bond of Si or Ge but Si–O, and nothing tested HfO₂, ZrO₂, a low-k film or any III–V compound but AlN. H₃O⁺ has to stay beside the bond, and one of its own few waters attacks, so its barrier is probably higher than in a bath. Water's own path also runs in such a bath, so a barrier above water's doesn't mean that this etchant slows the step. In our own tests, three new searches in place of the one, with an earlier and less thorough way of following them up, moved 102 barriers by 4 kJ/mol (6%) on average, 13 of them by over 10, and by at most 26. Converging and vibrating the structures again in a triple-zeta basis on every atom moved 21 smaller cases' barriers by 1.2 kJ/mol (1.4%) on average, and by at most 4. The forces leave out the grid's response. Adding it, on a finer grid, moved 34 structures' free energies by 0.3 kJ/mol on average (0.4% of a typical barrier), and by at most 3.", "separate_reactants": {"about": "The zero of every level is the cluster alone at 1 mol/L, and the etchant together with its waters at 1 mol/L, each in the continuum.", "cluster": {"centre": "Si2", "centre's_charge": 2.03, "centre's_neighbours": [{"atoms": "Si2–F5", "group": "F, which leaves", "length_ang": 1.612, "bond_order": 0.62, "charge": -0.59, "hydrogen_bonds_accepted": 0}, {"atoms": "Si2–O1", "group": "OH", "length_ang": 1.621, "bond_order": 0.77, "charge": -0.91, "hydrogen_bonds_accepted": 0, "angle_from_the_leaving_atom": 109}, {"atoms": "Si2–O3", "group": "OH", "length_ang": 1.624, "bond_order": 0.77, "charge": -0.92, "hydrogen_bonds_accepted": 0, "angle_from_the_leaving_atom": 107}, {"atoms": "Si2–O4", "group": "OH", "length_ang": 1.617, "bond_order": 0.77, "charge": -0.91, "hydrogen_bonds_accepted": 0, "angle_from_the_leaving_atom": 111}], "highest_filled_eV": -11.903, "lowest_empty_eV": 0.567}, "etchant_with_its_waters": {"molecules": "H₃O⁺ + 3 H₂O", "highest_filled_eV": -12.24, "imaginary_modes_counted_as_real_per_cm": ["30i"]}}, "mechanism": "associative: the centre takes a new group, and the bond breaks afterwards", "lowest_path_found": [{"point": "the reactants' complex", "molecules": "SiH₃O₃F + H₃O⁺ + 3 H₂O", "energy_without_thermal_terms_by_ωB97M-V_kJ_per_mol": -43.1, "centre": "Si2", "centre's_charge": 2.01, "centre's_neighbours": [{"atoms": "Si2–F5", "group": "F, which leaves", "length_ang": 1.607, "bond_order": 0.62, "charge": -0.59, "hydrogen_bonds_accepted": 0}, {"atoms": "Si2–O1", "group": "OH", "length_ang": 1.612, "bond_order": 0.79, "charge": -0.93, "hydrogen_bonds_accepted": 0, "angle_from_the_leaving_atom": 106}, {"atoms": "Si2–O3", "group": "OH", "length_ang": 1.615, "bond_order": 0.8, "charge": -0.93, "hydrogen_bonds_accepted": 0, "angle_from_the_leaving_atom": 105}, {"atoms": "Si2–O4", "group": "OH", "length_ang": 1.641, "bond_order": 0.72, "charge": -0.89, "hydrogen_bonds_accepted": 1, "angle_from_the_leaving_atom": 108}]}, {"point": "saddle 1", "what": "Between the two ends of its descents, Si2–O9 forms.", "unstable_mode_per_cm": "135i", "that_mode_mostly_changes": ["Si2–O9"], "free_energy_at_25_C_kJ_per_mol": {"ωB97M-V": 61.2, "PBE0-D3(BJ)": 63.4, "r²SCAN-D4": 58.5, "LC-ωPBE-D3(BJ)": 67.4, "CCSD(T)": 67.2, "ωB97M-V in C-PCM": 67.3}, "energy_without_thermal_terms_by_ωB97M-V_kJ_per_mol": -17.3, "centre": "Si2", "centre's_charge": 1.97, "centre's_neighbours": [{"atoms": "Si2–F5", "group": "F, which leaves", "length_ang": 1.639, "bond_order": 0.58, "charge": -0.61, "hydrogen_bonds_accepted": 0}, {"atoms": "Si2–O1", "group": "OH", "length_ang": 1.65, "bond_order": 0.72, "charge": -0.88, "hydrogen_bonds_accepted": 1, "angle_from_the_leaving_atom": 100}, {"atoms": "Si2–O3", "group": "OH", "length_ang": 1.658, "bond_order": 0.69, "charge": -0.86, "hydrogen_bonds_accepted": 1, "angle_from_the_leaving_atom": 100}, {"atoms": "Si2–O4", "group": "OH", "length_ang": 1.632, "bond_order": 0.77, "charge": -0.91, "hydrogen_bonds_accepted": 0, "angle_from_the_leaving_atom": 97}, {"atoms": "Si2–O9", "group": "OH₂", "length_ang": 2.279, "bond_order": 0.21, "charge": -0.73, "hydrogen_bonds_accepted": 0, "angle_from_the_leaving_atom": 179}]}, {"point": "intermediate 1", "what": "an adduct", "molecules": "SiH₅O₄F + H₃O⁺ + 2 H₂O", "free_energy_at_25_C_kJ_per_mol": {"ωB97M-V": 60.0, "PBE0-D3(BJ)": 60.9, "r²SCAN-D4": 56.1, "LC-ωPBE-D3(BJ)": 63.7, "CCSD(T)": 66.3, "ωB97M-V in C-PCM": 69.0}, "energy_without_thermal_terms_by_ωB97M-V_kJ_per_mol": -21.8, "centre": "Si2", "centre's_charge": 1.95, "centre's_neighbours": [{"atoms": "Si2–F5", "group": "F, which leaves", "length_ang": 1.668, "bond_order": 0.54, "charge": -0.63, "hydrogen_bonds_accepted": 0}, {"atoms": "Si2–O1", "group": "OH", "length_ang": 1.665, "bond_order": 0.7, "charge": -0.89, "hydrogen_bonds_accepted": 1, "angle_from_the_leaving_atom": 96}, {"atoms": "Si2–O3", "group": "OH", "length_ang": 1.674, "bond_order": 0.67, "charge": -0.87, "hydrogen_bonds_accepted": 1, "angle_from_the_leaving_atom": 95}, {"atoms": "Si2–O4", "group": "OH", "length_ang": 1.646, "bond_order": 0.75, "charge": -0.91, "hydrogen_bonds_accepted": 0, "angle_from_the_leaving_atom": 93}, {"atoms": "Si2–O9", "group": "OH₂", "length_ang": 1.992, "bond_order": 0.33, "charge": -0.7, "hydrogen_bonds_accepted": 0, "angle_from_the_leaving_atom": 179}]}, {"point": "saddle 2", "what": "Between the two ends of its descents, Si2–F5 breaks, H13 moves from O8 to F5 and H20 moves from O9 to O6.", "unstable_mode_per_cm": "246i", "that_mode_mostly_changes": ["Si2–F5", "F5–H13", "O8–H13"], "free_energy_at_25_C_kJ_per_mol": {"ωB97M-V": 97.9, "PBE0-D3(BJ)": 96.8, "r²SCAN-D4": 90.5, "LC-ωPBE-D3(BJ)": 98.3, "CCSD(T)": 109.3, "ωB97M-V in C-PCM": 103.9}, "energy_without_thermal_terms_by_ωB97M-V_kJ_per_mol": 40.5, "centre": "Si2", "centre's_charge": 1.94, "centre's_neighbours": [{"atoms": "Si2–F5", "group": "F, which leaves", "length_ang": 2.275, "bond_order": 0.18, "charge": -0.59, "hydrogen_bonds_accepted": 1}, {"atoms": "Si2–O1", "group": "OH", "length_ang": 1.63, "bond_order": 0.77, "charge": -0.91, "hydrogen_bonds_accepted": 0, "angle_from_the_leaving_atom": 81}, {"atoms": "Si2–O3", "group": "OH", "length_ang": 1.616, "bond_order": 0.79, "charge": -0.92, "hydrogen_bonds_accepted": 0, "angle_from_the_leaving_atom": 88}, {"atoms": "Si2–O4", "group": "OH", "length_ang": 1.634, "bond_order": 0.76, "charge": -0.91, "hydrogen_bonds_accepted": 0, "angle_from_the_leaving_atom": 82}, {"atoms": "Si2–O9", "group": "OH₂", "length_ang": 1.757, "bond_order": 0.5, "charge": -0.71, "hydrogen_bonds_accepted": 0, "angle_from_the_leaving_atom": 175}], "other_changing_bonds": [{"atoms": "F5–H13", "length_ang": 1.169, "bond_order": 0.38}, {"atoms": "O6–H20", "length_ang": 1.406, "bond_order": 0.26}, {"atoms": "O8–H13", "length_ang": 1.178, "bond_order": 0.44}, {"atoms": "O9–H20", "length_ang": 1.069, "bond_order": 0.57}], "other_imaginary_modes_counted_as_real_per_cm": ["16i"]}, {"point": "the products' complex", "molecules": "SiH₄O₄ + HF + H₃O⁺ + 2 H₂O", "energy_without_thermal_terms_by_ωB97M-V_kJ_per_mol": -2.7, "centre": "Si2", "centre's_charge": 1.98, "centre's_neighbours": [{"atoms": "Si2–F5", "group": "FH, which leaves", "length_ang": 4.694, "bond_order": 0, "charge": -0.56, "hydrogen_bonds_accepted": 1}, {"atoms": "Si2–O1", "group": "OH", "length_ang": 1.626, "bond_order": 0.78, "charge": -0.91, "hydrogen_bonds_accepted": 0}, {"atoms": "Si2–O3", "group": "OH", "length_ang": 1.643, "bond_order": 0.71, "charge": -0.88, "hydrogen_bonds_accepted": 1}, {"atoms": "Si2–O4", "group": "OH", "length_ang": 1.617, "bond_order": 0.79, "charge": -0.93, "hydrogen_bonds_accepted": 0}, {"atoms": "Si2–O8", "group": "OH", "length_ang": 1.651, "bond_order": 0.69, "charge": -0.87, "hydrogen_bonds_accepted": 1}]}], "barrier": {"range_over_the_methods_kJ_per_mol": 18.8, "that_range_as_percent_of_ωB97M-V's_barrier": 19, "by_ωB97M-V_it_runs": "from the separate reactants to saddle 2", "its_parts_by_ωB97M-V_kJ_per_mol": {"energy_in_a_vacuum": 31.2, "the_continuum": 9.3, "zero_point_energy": 2.8, "thermal_enthalpy": -4.5, "minus_T_times_entropy": 59.1}, "the_same_rise_by_the_structures'_B3LYP-D4_kJ_per_mol": 94.2}, "rates": [{"celsius": 25, "barrier_by_ωB97M-V_kJ_per_mol": 97.9, "log10_of_the_rate_per_second_with_1_mol_per_L_of_etchant": {"ωB97M-V": -4.4, "PBE0-D3(BJ)": -4.2, "r²SCAN-D4": -3.1, "LC-ωPBE-D3(BJ)": -4.4, "CCSD(T)": -6.4, "ωB97M-V in C-PCM": -5.4}, "log10_of_the_dilute_rate_constant_from_the_separate_reactants_by_ωB97M-V_L_per_mol_s": -4.4}, {"celsius": 80, "barrier_by_ωB97M-V_kJ_per_mol": 108.7, "log10_of_the_rate_per_second_with_1_mol_per_L_of_etchant": {"ωB97M-V": -3.2, "PBE0-D3(BJ)": -3.1, "r²SCAN-D4": -2.1, "LC-ωPBE-D3(BJ)": -3.3, "CCSD(T)": -4.9, "ωB97M-V in C-PCM": -4.1}}, {"celsius": 160, "barrier_by_ωB97M-V_kJ_per_mol": 124.4, "log10_of_the_rate_per_second_with_1_mol_per_L_of_etchant": {"ωB97M-V": -2.0, "PBE0-D3(BJ)": -1.9, "r²SCAN-D4": -1.2, "LC-ωPBE-D3(BJ)": -2.1, "CCSD(T)": -3.4, "ωB97M-V in C-PCM": -2.8}}], "net_reaction": {"about": "That bond's reaction with the neutral reagent, between separate molecules in the continuum with no explicit water, each at 1 mol/L but for water, which is pure. Against eight measured equilibria, ωB97M-V's net reactions are 28 kJ/mol (109%) too favourable for the four in which HF replaces a borate's OH, and 6 (47%) off on average for the rest. Against the NBS tables (Wagman et al., J. Phys. Chem. Ref. Data 11, Suppl. 2, 1982), ωB97M-V in SMD hydrates a lone HF 14 kJ/mol (43%) too weakly, and a water 4 kJ/mol (16%) too strongly, which by itself makes the side with HF too high.", "smiles": "O + O[Si](O)(O)F >> F + O[Si](O)(O)O", "free_energy_at_25_C_kJ_per_mol": {"ωB97M-V": 34.2, "PBE0-D3(BJ)": 32.8, "r²SCAN-D4": 36.2, "LC-ωPBE-D3(BJ)": 33.0, "CCSD(T)": 35.1, "ωB97M-V in C-PCM": 31.8}, "energy_without_thermal_terms_by_ωB97M-V_kJ_per_mol": 40.0}, "other_saddles_or_held_points": {"about": "These are the structures' own B3LYP-D4 energies, with no thermal terms, above the reactants' complex. None is on the paths above.", "list": [{"between": ["intermediate 1", "an adduct"], "is_a_saddle": true, "energy_kJ_per_mol": 48.9, "changing_bonds_ang": ["O–H 1.23", "O–H 1.19"]}, {"between": ["intermediate 1", "an adduct"], "is_a_saddle": true, "energy_kJ_per_mol": 70.7, "changing_bonds_ang": ["O–H 1.21", "O–H 1.20"]}, {"between": ["the products' complex", "an adduct"], "is_a_saddle": true, "energy_kJ_per_mol": 90.5, "changing_bonds_ang": ["Si–F 2.15", "F–H 1.20", "O–H 1.16"]}]}, "starts_in_the_search": 8770, "series": ["Si–F, with OH or F on the centre, in which what changes is the number of F groups on the centre", "Si–F, with OH or OSiH₃ on the centre, in which what changes is the number of OSiH₃ groups on the centre", "Si(OH)₃–F with each etchant"], "structures_ang": {"the separate cluster": ["O -1.087 -1.129 0.441", "Si -0.142 0.113 -0.001", "O 1.451 -0.195 -0.054", "O -0.678 0.520 -1.471", "F -0.366 1.325 1.038", "H -0.945 -1.585 1.284", "H 1.980 -0.239 0.757", "H -0.212 1.190 -1.994"], "the reactants' complex": ["O 0.660 0.175 -2.101", "Si 0.633 1.554 -1.266", "O 1.567 1.611 0.051", "O -0.937 1.922 -0.966", "F 1.226 2.680 -2.247", "O -2.531 -0.153 -0.076", "O 0.703 0.406 2.334", "O -0.680 -1.431 1.078", "O 0.961 -2.197 -0.815", "H 0.802 -0.696 -1.654", "H 1.270 1.198 0.900", "H -1.152 2.741 -0.491", "H -2.068 0.622 -0.473", "H -1.459 -0.935 0.591", "H -2.921 -0.638 -0.821", "H 1.417 0.049 2.890", "H 0.182 0.982 2.919", "H -0.049 -1.780 0.370", "H -0.168 -0.742 1.612", "H 0.682 -2.977 -1.323", "H 1.864 -2.392 -0.512"], "saddle 1": ["O -1.793 1.140 0.162", "Si -1.882 -0.507 0.170", "O -0.614 -1.256 0.933", "O -2.627 -1.285 -1.055", "F -3.051 -0.735 1.296", "O 2.415 -0.921 -1.119", "O 0.712 2.285 0.677", "O 1.672 0.002 1.198", "O -0.292 -0.194 -1.433", "H -2.473 1.599 0.682", "H -0.850 -1.784 1.714", "H -2.139 -1.314 -1.892", "H 2.129 -0.313 0.353", "H 2.699 -1.850 -1.135", "H 3.045 -0.443 -1.684", "H -0.217 2.014 0.493", "H 0.666 2.894 1.430", "H 1.362 0.984 1.025", "H 0.811 -0.526 1.203", "H 0.628 -0.528 -1.331", "H -0.202 0.738 -1.688"], "intermediate 1": ["O -1.737 1.175 0.081", "Si -1.742 -0.490 0.044", "O -0.538 -1.271 0.906", "O -2.605 -1.307 -1.095", "F -2.916 -0.686 1.212", "O 2.299 -0.897 -1.117", "O 0.733 2.297 0.755", "O 1.704 0.021 1.264", "O -0.324 -0.241 -1.333", "H -2.435 1.569 0.628", "H -0.850 -1.719 1.708", "H -2.184 -1.404 -1.960", "H 2.150 -0.274 0.412", "H 2.557 -1.833 -1.168", "H 2.869 -0.430 -1.751", "H -0.187 2.032 0.518", "H 0.650 2.890 1.519", "H 1.382 1.003 1.104", "H 0.849 -0.522 1.257", "H 0.617 -0.553 -1.242", "H -0.292 0.640 -1.743"], "saddle 2": ["O 2.195 1.113 -1.346", "Si 0.933 0.839 -0.353", "O -0.353 0.053 -0.937", "O 1.156 0.866 1.266", "F 1.982 -1.169 -0.146", "O -2.048 3.037 0.121", "O -1.607 -2.052 0.290", "O 0.765 -3.163 0.073", "O 0.269 2.457 -0.525", "H 2.826 0.382 -1.435", "H -0.775 -0.704 -0.467", "H 1.599 0.089 1.641", "H 1.397 -2.174 -0.023", "H -2.691 2.708 -0.530", "H -2.301 2.623 0.964", "H -2.352 -2.424 -0.211", "H -1.950 -1.885 1.184", "H 1.035 -3.656 0.868", "H -0.185 -2.869 0.214", "H -0.734 2.691 -0.240", "H 0.840 3.237 -0.409"], "the products' complex": ["O 2.597 1.521 1.613", "Si 1.422 0.654 0.899", "O 0.121 0.710 1.900", "O 1.961 -0.835 0.574", "F -2.832 -0.093 -0.941", "O -0.566 -0.285 -2.045", "O -2.482 0.854 1.197", "O 0.888 1.298 -0.525", "O 0.587 -2.443 -1.209", "H 3.498 1.499 1.256", "H 0.210 0.445 2.829", "H 1.472 -1.446 -0.027", "H -1.497 -0.234 -1.642", "H -0.170 -1.191 -1.795", "H -0.007 0.393 -1.547", "H -2.731 1.794 1.202", "H -1.521 0.820 1.448", "H 0.579 2.218 -0.549", "H -2.673 0.353 0.035", "H 0.000 -3.115 -0.824", "H 1.146 -2.916 -1.848"]}, "run_times": ["search by a learned potential (OrbMol-v2) plus a model of solvation, 2 runs (13 to 21 atoms): 310 to 1,397 s each on 16 vCPUs (AMD EPYC).", "convergence of saddles, with the descents to their ends, by B3LYP-D4 in C-PCM water, in PySCF, 6 runs (21 atoms): 300 to 634 s each on 8 vCPUs (AMD EPYC).", "relaxation of the lowest candidates by B3LYP-D4 in C-PCM water, in PySCF, 3 runs (21 atoms): 245 to 255 s each on 8 vCPUs (AMD EPYC).", "vibrations by B3LYP-D4 in C-PCM water, in PySCF, 5 runs (21 atoms): 298 to 559 s each on 16 vCPUs (AMD EPYC).", "search by a learned potential (OrbMol-v2) plus a model of solvation, 4 runs (2 to 9 atoms): 10 to 208 s each on 4 vCPUs (AMD EPYC).", "relaxation of the lowest candidates by B3LYP-D4 in C-PCM water, in PySCF, 5 runs (2 to 13 atoms): 12 to 107 s each on 4 vCPUs (AMD EPYC).", "vibrations by B3LYP-D4 in C-PCM water, in PySCF, 5 runs (2 to 13 atoms): 7 to 149 s each on 4 vCPUs (AMD EPYC, Intel Xeon).", "def2-TZVPD single points in PySCF, in four functionals in SMD water, and in ωB97M-V also in C-PCM and a vacuum, 10 runs (2 to 21 atoms): 11 to 629 s each on 4 vCPUs (AMD EPYC, Intel Xeon)."]}